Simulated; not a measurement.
{"formula": "YMn6Ge6", "space_group": "P6/mmm", "property": "phonon-limited electrical resistivity", "method": {"name": "Harmonic phonons and their coupling to each spin's electrons by linear response in PBEsol, without spin–orbit coupling, and then the Boltzmann equation with the spins held in the ground state's order, whose result our own script scales to the converged plasma energies", "program": "dft", "known_error": "It leaves out magnons and disorder of the spins, and in our tests it gave 0.24 to 0.79 times the measured resistivities of seven magnets that are ordered at 300 K, and Fe's current a polarisation of 21%, against 77% measured in a film (arXiv:2412.20531)."}, "notes": ["The mesh of phonons stands for a supercell 15 Å wide.", "The resistivity that is given without an axis is the inverse of the conductivity's mean over directions, any mean free path is a mean too, and each plasma energy a root mean square.", "Magnons and disorder of the spins are left out. They add to the resistivity and mix the two spins' currents, the more so the nearer the ordering temperature is, which isn't calculated here.", "A magnet's phonons are interpolated plainly, with no correction from the mesh for the Fermi surface, which can put λ a fifth or more off.", "These numbers are for spins that are held in order, which can itself make directions differ. If the real crystal orders only below 300 K, or not at all, then at 300 K its current isn't polarised, and any disordered moments may scatter more than the phonons do.", "It's in PBEsol since we don't run r²SCAN's linear response on magnets.", "The remaining notes are on the crystal's structure and ground state.", "r²SCAN can give a metal moments that are too large, or that the real one lacks, and can choose the wrong order."], "caution": "Some of these results are doubtful; see the notes after them.", "values": {"resistivity_300K_microohm_cm": 71, "resistivity_by_axis_300K_microohm_cm": {"a": 61, "c": 100}, "current_weighted_mean_free_path_300K_nm": 8.7, "size_of_the_currents_spin_polarisation_percent": 0, "carriers_by_spin": {"each": {"plasma_energy_eV": 1.1, "states_at_fermi_level_per_eV_per_atom": 0.17, "electron_phonon_coupling_lambda": 0.16, "transport_electron_phonon_coupling": 0.15}}}, "structure": {"cell": {"a": 5.183, "c": 8.145}, "sites": [["Y", "1a", 0, 0, 0], ["Mn", "6i", 0.5, 0, 0.2517], ["Ge", "2c", "1/3", "2/3", 0], ["Ge", "2d", "1/3", "2/3", 0.5], ["Ge", "2e", 0, 0, 0.3448]], "relaxed_in": "r²SCAN", "starting_structure": "a calculated one from the Materials Project"}, "measured": ["The measured Néel temperature is 476 K (quoted by Nomoto et al., arXiv:2404.02437, 2024)."], "ground_state": {"method": "r²SCAN", "program": "dft", "energy_above_hull_meV_per_atom": 36, "magnetic_order": "antiferromagnetic"}, "notes_on_the_results": {"notes": ["The values aren't for the structure given, but for the one to which it relaxes again in PBEsol, where its volume is 4.6% smaller. The moments within its atoms' spheres are 23% below the ground state's.", "The two spins conduct alike along every direction, so the current isn't polarised.", "Any mean free path isn't scaled to the converged plasma energies, and its convergence wasn't checked. With an eighth of the points on the mesh for the Fermi surface, the resistivity differs by up to 25%. For a spin that carries much of the current, the density of states on the mesh for the Fermi surface is 6% below the converged one, so λ is probably about as much too low. The phonons' own mesh wasn't refined. The phonons were calculated directly at none of the wavevectors that would double the magnetic cell, so an instability there could be missed."]}, "run_times": {"this_property": ["PBEsol single point (26 atoms, 50 k-points, spin-polarised): 26 s on 4 vCPUs (Intel Xeon).", "PBEsol single point (26 atoms, 300 k-points, spin-polarised): 56 s on 16 vCPUs (Intel Xeon).", "PBEsol relaxation (26 atoms, 147 k-points, spin-polarised, 6 steps): 49 s on 16 vCPUs (Intel Xeon).", "PBEsol DFPT electron–phonon coupling with its ground state and Boltzmann resistivity (26 atoms, 72 k-points, 9-point q-mesh, 1,944-point fine k- and q-mesh, spin-polarised): 6.9 h on 60 vCPUs (Intel Xeon).", "Together these used 412 vCPU-hours."]}}